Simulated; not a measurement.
{"fragment": "SiHCl", "formula": "SiHCl", "face": "NiSi(111)", "about": "Part of a network of reactions for the thermal atomic layer deposition of NiSi on itself. The slab was cut from the crystal at rev-vdW-DF2's lattice (a = 5.156, b = 3.364, c = 5.600 Å), and is 8.2 Å thick, with its lowest 57% of atoms held and Ni and Si outermost. In rev-vdW-DF2 it had the lowest surface energy, by only 1 to 3%, of 39 endings of 9 low-index faces that aren't polar, each in its smallest cell, at chemical potentials midway between those of the film's equilibria with its two neighbouring solids. In rev-vdW-DF2's tests of this slab with Cl, CO and an adatom, a finer k-mesh than the energies' moved an energy of adsorption by up to 0.01 eV (0.8%), a wider cell (where the site was the same) by 0.009 eV (0.7%), and more held layers by 0.03 eV (2.3%), where the percentages are of those energies' mean size.", "method": "Plane-wave PAW DFT. rev-vdW-DF2 made the structures and vibrations, from starts that learned potentials proposed, and r²SCAN+rVV10, optB88-vdW and RPBE are single points on those structures. optB88-vdW is close kin to rev-vdW-DF2, so their agreement shows little, and RPBE has no dispersion, so it binds large fragments too weakly. A star marks what is adsorbed. Each fragment is alone in its cell on a clean face, where a film that grows is crowded and rough. Energies are electronic, with no zero-point energy unless they say so. The slab is Ni42Si48, with its lowest 51 atoms held, in a cell of 1.16 nm² by 25 Å, with a dipole correction. Its k-mesh is 2×2 shifted for structures and 3×3 shifted for energies, which are extrapolated from a Gaussian smearing of 0.2 eV. Each energy had a search for lower electronic states. rev-vdW-DF2's also tested for a magnet, and the other methods have spin only where it found one. Free molecules and solids were relaxed in rev-vdW-DF2 too, in cells and meshes of their own, and each method has one cutoff for them and the slab. Atoms count as bonded within 1.22 times the sum of their covalent radii plus 0.1 Å, and hollows of different stacking aren't told apart. Wavenumbers are with the slab held still, so by the reduced mass the stretch of a bond to one of its atoms is too low, by up to about half where that atom is much the lighter.", "search": "The learned potential PET-MAD relaxed 40 starts, which were made by docking it at random sites. It then tried 16 changes to the lowest. Another learned potential relaxed 96 more starts. DFT relaxed 5 of the proposed structures.", "known_errors": ["Against 9 binding energies of H, O and small molecules on Ru, Rh and Ir, derived from measurements, the mean absolute error was 0.33 eV (29% of the mean size) in rev-vdW-DF2, 0.49 (43%) in r²SCAN+rVV10, 0.33 (29%) in optB88-vdW and 0.29 (25%) in RPBE. In rev-vdW-DF2, all of them were too strong. RPBE's error is mostly that of NH₃ and two alkanes, which it binds too weakly or not at all. In rev-vdW-DF2, 7 differences between them of over 0.2 eV (0.61 on average) were 25% off, and 100% had the right sign. So rev-vdW-DF2 missed our pass mark (0.2 eV and 25%, with differences under 50% off and 85% right in sign). Trends between faces are barely tested. No measured case had a halogen, a precursor or a large ligand, or was on Mo or a compound.", "A random 75 early fragments were searched again, about three times as hard and from another seed. In rev-vdW-DF2 that found a state over 0.1 eV lower (3% of a mean formation energy) in 6 of them, by at most 0.8 eV. The larger ones among them had had about 50 to 65 starts on PET-MAD, where later ones have 112."], "first_starts_that_became_something_else_on_PET-MAD": {"SiH* + Cl*": 5, "Cl* + H* + Si*": 1, "SiCl* + H*": 1}, "formation_energy_eV": {"reaction": "SiH4(g) + HCl(g) → SiHCl* + 2 H2(g)", "rev-vdW-DF2": -1.65, "r²SCAN+rVV10": -1.75, "optB88-vdW": -1.65, "RPBE": -1.18, "range": "0.57 eV, 37% of their mean size (0.10 eV without RPBE)", "signs": "agree"}, "in_rev-vdW-DF2": {"bonded": "Si to 2 Si", "bonds_to_the_slab_Å": {"Si1–Si(s)": [2.37, 2.4]}, "own_bonds_Å": {"Si1–H2": 1.5, "Si1–Cl3": 2.08}, "bader_charge_e": -0.04, "bader_charges_e": {"Si1": 1.33, "H2": -0.63, "Cl3": -0.74}, "work_function_eV": {"clean": 4.92, "with_it": 5.12}, "largest_move_of_a_slab_atom_Å": 0.16, "wavenumbers_cm-1": "39 62 121 261 274 500 552 720 2094", "poses_and_their_eV_above_it_on_the_structures_mesh": [["Si to 2 Si", 0.0], ["Si to 1 Ni and 1 Si", 0.16], ["Si to 1 Ni and 3 Si", 0.18]], "structure_Å": "Si1 0.00 0.00 1.60; H2 -0.32 1.36 2.14; Cl3 0.08 -1.25 3.27; Si(s) -1.35 -0.94 -0.15; Si(s) 1.77 -0.06 0.02"}, "run_times": ["a search for a fragment's poses with the learned potential PET-MAD (93 atoms): 258 s on 16 vCPUs (AMD EPYC).", "relaxations with a learned potential, and not DFT (93 atoms): 5 s on one shared H100.", "rev-vdW-DF2 relaxation of a slab, 6 runs (90 to 93 atoms): 40 to 177 s each on 16 vCPUs (AMD EPYC).", "rev-vdW-DF2 single point on a slab, with a search for lower electronic states, 3 runs (90 to 93 atoms): 27 to 361 s each on 16 vCPUs (AMD EPYC).", "r²SCAN+rVV10 single point on a slab, with a search for lower electronic states, 2 runs (90 to 93 atoms): 126 to 229 s each on 16 vCPUs (AMD EPYC).", "optB88-vdW single point on a slab, with a search for lower electronic states, 2 runs (90 to 93 atoms): 44 to 65 s each on 16 vCPUs (AMD EPYC).", "RPBE single point on a slab, with a search for lower electronic states, 2 runs (90 to 93 atoms): 29 to 47 s each on 16 vCPUs (AMD EPYC).", "rev-vdW-DF2 force constants of an adsorbate by finite differences in the DFT code (93 atoms): 416 s on 16 vCPUs (AMD EPYC)."]}